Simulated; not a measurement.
{"property": "formation energy and charge levels of a defect in a 2D semiconductor or insulator", "host": "monolayer MoS₂ (2H)", "formula": "MoS2", "defect": "an interstitial of Pt inside the layer", "symbol": "Pt_i", "series": ["Interstitials in monolayer MoS₂, with what is put in changing", "Monolayers with Pt as an interstitial, with the host changing"], "method": "Plane-wave PAW DFT in our DFT code, on a free-standing monolayer that repeats only in its plane, with no symmetry and no vibrations. r²SCAN+rVV10 made 93 rough relaxations in a cell of 48 sites at one k-point, from different sites, remade bonds, random moves and net spins, and from the lowest neutral shapes among 120 relaxations in the learned potential PET-MAD and in another. r²SCAN+rVV10 relaxed the lowest few at each charge in the main cell of 108 sites at Γ, and HSE06, which has no dispersion here, relaxed the lowest few of those, and each charge's shape at the next. r²SCAN+rVV10 also tried HSE06's lowest. rev-vdW-DF2 relaxed only r²SCAN+rVV10's lowest, or failing that HSE06's. Each of these three functionals has its own lattice, which is held. Forces were brought under 0.025 eV/Å. The charges from −2 to +2 were tried. The screened hybrid is a single point on HSE06's structure. It is r²SCAN with a share of exact exchange that follows the sheet's calculated screening, from 6% at short range to 100% at long range. Spin–orbit coupling is only in the values that name it, which are single points with any moment along the normal. Each listed charge's lowest state in the main cell was tested by our DFT code's search for lower electronic states. A charged cell is corrected to a lone defect by our own form of the dielectric-slab correction (after Komsa and others, Phys. Rev. X 4, 031044), with r²SCAN+rVV10's static polarisabilities and the far atoms' potentials.", "lab_check_and_known_error": "This kind missed its lab check for levels, sites and ionisation energies, and passed it for the type of doping. The levels were measured by tunnelling in Mo and W dichalcogenides on substrates, while these sheets are free, and are themselves uncertain by 0.1 to 0.35 eV. With spin–orbit shifts added, HSE06's one-electron levels missed 21 measured depths by 0.30 eV on average (14% of the gap, against a mark of 10%), mostly by being shallower, and ordered 87% of clearly different pairs rightly. Its charge transition levels missed 12 by 0.29 eV (15%), the screened hybrid's by 0.27 (14%), and both ordered only 55% rightly. HSE06 had the measured type of doping in 24 of 26 cases, and the site, shape or spin in 10 of 14, some of them measured on thicker crystals, and two hosts' ionisation energies missed by 3% on average. Before doubtful measurements were set aside those were 25 of 29, 10 of 15 and, for three hosts, 6%. No formation energy was checked against a measurement. In r²SCAN+rVV10, and mostly in Mo and W dichalcogenides, a cell about twice as large moved formation energies and levels by 0.02 eV on average (under 1% of the mean energy or gap), though a shallow carrier's can move by 0.2. In that functional VASP repeated 49 formation energies to 0.02 eV on average (0.7% of their mean size), and 99 levels to under 0.01 eV (0.3% of the gap). In 59 cases from across this kind, a search with three times the starts found an HSE06 state that was over 0.1 eV lower (4% of a typical gap) at 10 of 195 charges, by up to 0.85 eV, though at none in a Mo or W dichalcogenide.", "definitions": "A defect counts as named while its guests stay near their sites and no other atom leaves its own by most of a bond. Other defects of the same atoms, such as swaps, weren't searched in full. Charge transition levels are thermodynamic, between the lowest shapes and spins found at each charge, and include the weakly screened energy of charging a sheet in vacuum. Of the band gaps, only the screened hybrid's and G₀W₀'s have that energy too, so a level just beyond another method's edge (a negative depth) can be inside a free sheet's gap. The screened hybrid's depths can be a few tenths of an eV too large, as its gap is mostly wider than G₀W₀'s and lacks spin–orbit coupling. A substrate or a dielectric would narrow the gap, and make donors and acceptors shallower. A carrier spreads over the cell if its mean weight on the outer half of the atoms is over 60% of that on all. A charge that is only such a carrier isn't counted, and a method that doesn't hold a charge has no value for its levels. A defect that is positive at mid-gap acts as a donor, and one that is negative as an acceptor, while a neutral one may still be a deep trap. There two charges are given where a level lies within 0.1 eV, and a neutral defect's spread carrier counts as given up. The screening length is 2π times the in-plane polarisability. One-electron levels are Kohn–Sham eigenvalues above that method's valence band, aligned by the far atoms with no charge correction. They're among the ten bands on either side of the last filled one, less those that spread over the cell. Without spin or spin–orbit coupling each holds two electrons. HSE06's solid reservoirs have r²SCAN+rVV10's cells, which are scaled to its own minimum unless they hold layers, chains or molecules. In a limit that is rich in one of the host's elements, the monolayer sets the other's, and no further compound is considered. A method in which the monolayer is unstable against its elements has no such limits. Heights count from the bent sheet, and nearest atoms are in Å from the defect's middle, with z along the normal. Moments are Hirshfeld's. A small v is a vacancy.", "notes": ["HSE06 suits metals poorly, so its formation energies that rest on metallic Pt are less sure, though the levels don't rest on that. In HSE06, r²SCAN+rVV10 and rev-vdW-DF2 that metal has a cohesion of about 4.9, 6.1 and 5.9 eV an atom.", "In HSE06 and r²SCAN+rVV10 neutral Pt_i is metastable, since the same atoms are lower as another defect, which is described at the end. No barrier between them was calculated, and no other neutral value is of that form.", "In HSE06 the level to the charge -2 lies well inside the conduction band, and isn't listed.", "In HSE06 the charge +2 is stable over less than 0.15 eV, which is within the method's error."], "host_values": {"lattice_constants_Å": {"HSE06": [3.15], "r²SCAN+rVV10": [3.172], "rev-vdW-DF2": [3.17]}, "bonds_in_HSE06_Å": {"Mo–S": [2.39]}, "band_gap_eV": {"HSE06": 2.22, "screened hybrid": 2.75, "r²SCAN+rVV10": 1.77, "rev-vdW-DF2": 1.73, "r²SCAN+rVV10 with spin–orbit coupling": 1.73, "G₀W₀ from r²SCAN, on HSE06's structure": 2.49}, "valence_band_from_the_vacuum_eV": {"HSE06": -6.38, "screened hybrid": -6.66, "r²SCAN+rVV10": -6.16, "rev-vdW-DF2": -6.16, "r²SCAN+rVV10 with spin–orbit coupling": -6.12}, "static_screening_length_in_r²SCAN+rVV10_Å": 42.2, "formation_energy_eV_per_formula_unit": {"HSE06": -2.92, "r²SCAN+rVV10": -2.78, "rev-vdW-DF2": -2.68}}, "formation_energy_when_neutral_eV": {"caution": "Some of these results are doubtful; see the notes after them.", "from fcc Pt": {"HSE06": 7.16, "r²SCAN+rVV10": 7.24, "rev-vdW-DF2": 7.21}, "notes_on_the_results": {"caution": ["At the charge 0 the same atoms were 4.6 eV lower as another defect, in HSE06, which isn't counted."]}}, "energy_released_as_the_free_neutral_atom_joins_the_sheet_eV": {"HSE06": -2.31, "r²SCAN+rVV10": -1.14, "rev-vdW-DF2": -1.31}, "charge_with_the_Fermi_level_at_mid_gap": {"HSE06": "0", "screened hybrid": "+1 or 0", "r²SCAN+rVV10": "0", "rev-vdW-DF2": "+1 or 0"}, "charges_stable_within_the_gap": {"HSE06": [2, 1, 0, -1], "screened hybrid": [2, 1, 0, -1]}, "charge_transition_levels": [{"transition": "(+2/+1)", "caution": "Some of these results are doubtful; see the notes after them.", "from_the_vacuum_eV": {"HSE06": -6.35, "screened hybrid": -6.36, "r²SCAN+rVV10": -6.39, "rev-vdW-DF2": -6.41, "r²SCAN+rVV10 with spin–orbit coupling": -6.39}, "above_the_valence_band_eV": {"HSE06": 0.02, "screened hybrid": 0.3, "r²SCAN+rVV10": -0.23, "rev-vdW-DF2": -0.25, "r²SCAN+rVV10 with spin–orbit coupling": -0.27}, "below_the_conduction_band_eV": {"HSE06": 2.2, "screened hybrid": 2.46, "r²SCAN+rVV10": 2.0, "rev-vdW-DF2": 1.97, "r²SCAN+rVV10 with spin–orbit coupling": 2.0}, "notes_on_the_results": {"caution": ["At the charge +2 the same atoms were 2.4 eV lower as another defect, in r²SCAN+rVV10's rough search, which isn't counted. At the charge +1 the same atoms were 4.1 eV lower as another defect, in r²SCAN+rVV10's rough search, which isn't counted."]}}, {"transition": "(+1/0)", "caution": "Some of these results are doubtful; see the notes after them.", "from_the_vacuum_eV": {"HSE06": -5.45, "screened hybrid": -5.37, "r²SCAN+rVV10": -5.38, "rev-vdW-DF2": -5.36, "r²SCAN+rVV10 with spin–orbit coupling": -5.38}, "above_the_valence_band_eV": {"HSE06": 0.93, "screened hybrid": 1.29, "r²SCAN+rVV10": 0.78, "rev-vdW-DF2": 0.8, "r²SCAN+rVV10 with spin–orbit coupling": 0.75}, "below_the_conduction_band_eV": {"HSE06": 1.29, "screened hybrid": 1.47, "r²SCAN+rVV10": 0.99, "rev-vdW-DF2": 0.93, "r²SCAN+rVV10 with spin–orbit coupling": 0.98}, "notes_on_the_results": {"caution": ["At the charge +1 the same atoms were 4.1 eV lower as another defect, in r²SCAN+rVV10's rough search, which isn't counted. At the charge 0 the same atoms were 4.6 eV lower as another defect, in HSE06, which isn't counted."]}}, {"transition": "(0/-1)", "caution": "Some of these results are doubtful; see the notes after them.", "from_the_vacuum_eV": {"HSE06": -4.35, "screened hybrid": -4.23, "r²SCAN+rVV10": -4.42, "rev-vdW-DF2": -4.39, "r²SCAN+rVV10 with spin–orbit coupling": -4.45}, "above_the_valence_band_eV": {"HSE06": 2.02, "screened hybrid": 2.43, "r²SCAN+rVV10": 1.74, "rev-vdW-DF2": 1.77, "r²SCAN+rVV10 with spin–orbit coupling": 1.67}, "below_the_conduction_band_eV": {"HSE06": 0.2, "screened hybrid": 0.32, "r²SCAN+rVV10": 0.03, "rev-vdW-DF2": -0.05, "r²SCAN+rVV10 with spin–orbit coupling": 0.05}, "notes_on_the_results": {"caution": ["At the charge 0 the same atoms were 4.6 eV lower as another defect, in HSE06, which isn't counted. At the charge -1 the same atoms were 4.4 eV lower as another defect, in r²SCAN+rVV10's rough search, which isn't counted."]}}], "agreement_of_the_methods": "HSE06, r²SCAN+rVV10 and rev-vdW-DF2 agree on the sign of the formation energy from the elements, and span 0.08 eV, or 1% of the largest. HSE06, screened hybrid, r²SCAN+rVV10 and rev-vdW-DF2 agree on its charge at mid-gap, though a level lies close to there. From the vacuum, the 4 functionals' (+2/+1) levels span 0.06 eV, or 3% of HSE06's gap. From the vacuum, the 4 functionals' (+1/0) levels span 0.09 eV, or 4% of HSE06's gap. From the vacuum, the 4 functionals' (0/-1) levels span 0.19 eV, or 9% of HSE06's gap.", "states": [{"charge": 2, "method": "HSE06", "net_spin_μB": 0, "structure": "One Mo lies 0.25 Å from the sheet's middle plane, in a hollow, with 6 S at 2.37 (×2), 2.52 (×2) and 2.54 (×2) Å, 1 Pt at 2.40 Å and 4 Mo at 2.42 (×2) and 3.56 (×2) Å. One Pt lies 0.78 Å along the normal and 0.63 Å sideways from a site of Mo, with 4 S at 2.29, 2.31 and 2.46 (×2) Å and 5 Mo at 2.40, 2.77 (×2) and 3.41 (×2) Å. From it, that site's other neighbours are 2 S at 3.58 Å. The sheet bends by 0.3 Å across the cell.", "Bader_charges_e": ["Mo +1.24", "Pt -0.12"], "one_electron_levels_in_the_gap_eV": {"HSE06": ["1.28: empty, 60% on Mo, 33% on S, 8% on Pt", "1.54: empty, 51% on Mo, 36% on S, 13% on Pt", "1.79: empty, 67% on Mo, 28% on S, 6% on Pt", "1.92: empty, 74% on Mo, 25% on S"], "r²SCAN+rVV10 with spin–orbit coupling": ["0.80 (×2): empty", "1.06 (×2): empty", "1.26 (×2): empty", "1.40 (×2): empty", "1.66 (×2): empty", "1.72 (×2): empty"]}, "charge_correction_eV": 3.02, "nearest_atoms": ["Mo -0.91 0.53 -0.32", "Pt 0.91 -0.53 0.83", "S 1.99 -1.15 -1.11", "S 2.52 -1.45 2.18", "S 0.38 1.91 -1.74", "S -1.46 -1.29 -1.74", "Mo -1.18 2.93 -0.20", "Mo -3.13 -0.44 -0.20", "S 0.31 1.76 1.50", "S -1.37 -1.15 1.50", "S -2.75 1.59 -1.72", "S -2.66 1.54 1.23", "Mo 2.06 -2.99 0.33", "Mo 3.63 -0.29 0.33", "Mo 1.96 2.61 0.01", "Mo -1.28 -3.00 0.01", "S 3.51 1.70 1.68", "S 0.28 -3.89 1.68"], "next_states_found": [{"higher_by_eV": {"HSE06": 0.16}, "net_spin_μB": 0, "structure": "One Mo lies 1.14 Å along the normal and 1.01 Å sideways from a site of Mo, with 6 S at 2.26 (×2), 2.55, 2.83 and 3.10 (×2) Å, 1 Pt at 2.36 Å and 4 Mo at 2.72 (×2) and 3.56 (×2) Å. From it, that site's other neighbours are 1 S at 4.62 Å. One Pt lies 0.65 Å along the normal and 0.42 Å sideways from a site of Mo, with 4 S at 2.31, 2.34 (×2) and 2.40 Å and 5 Mo at 2.36, 2.88 (×2) and 3.32 (×2) Å. The sheet bends by 0.2 Å across the cell."}, {"higher_by_eV": {"HSE06": 0.35}, "net_spin_μB": 2, "structure": "One Mo lies 1.27 Å along the normal and 0.84 Å sideways from a site of Mo, with 4 S at 2.24 (×2), 2.70 and 2.90 Å, 1 Pt at 2.39 Å and 4 Mo at 2.82 (×2) and 3.54 (×2) Å. From it, that site's other neighbours are 3 S at 3.17 (×2) and 4.63 Å. One Pt lies 0.63 Å along the normal and 0.49 Å sideways from a site of Mo, with 4 S at 2.31, 2.33 (×2) and 2.36 Å and 5 Mo at 2.39, 2.84 (×2) and 3.31 (×2) Å. The sheet bends by 0.3 Å across the cell."}]}, {"charge": 1, "method": "HSE06", "net_spin_μB": 1, "structure": "One Mo lies 0.26 Å from the sheet's middle plane, in a hollow, with 6 S at 2.36 (×2), 2.52 (×2) and 2.57 (×2) Å, 1 Pt at 2.39 Å and 4 Mo at 2.43 (×2) and 3.56 (×2) Å. One Pt lies 0.84 Å along the normal and 0.62 Å sideways from a site of Mo, with 4 S at 2.28, 2.38 and 2.44 (×2) Å and 5 Mo at 2.39, 2.79 (×2) and 3.45 (×2) Å. From it, that site's other neighbours are 2 S at 3.61 Å. The sheet bends by 0.3 Å across the cell.", "largest_moments_μB": ["Mo 0.32", "Mo 0.32", "S 0.14", "Pt 0.07", "Mo 0.05", "Mo 0.05"], "Bader_charges_e": ["Mo +1.25", "Pt -0.10"], "one_electron_levels_in_the_gap_eV": {"HSE06": ["0.83: up, filled, 59% on Mo, 33% on S, 8% on Pt", "1.54: up, empty, 53% on Mo, 36% on S, 11% on Pt", "1.84: up, empty, 70% on Mo, 27% on S", "2.00: up, empty, 72% on Mo, 26% on S", "1.58: down, empty, 60% on Mo, 34% on S, 6% on Pt", "1.85: down, empty, 50% on Mo, 36% on S, 14% on Pt", "1.96: down, empty, 71% on Mo, 25% on S", "2.03: down, empty, 70% on Mo, 26% on S"], "r²SCAN+rVV10 with spin–orbit coupling": ["0.73: filled", "1.09: empty", "1.14: empty", "1.34: empty", "1.37: empty", "1.45 (×2): empty", "1.48: empty", "1.71: empty"]}, "charge_correction_eV": 0.76, "nearest_atoms": ["Mo -0.89 0.51 -0.32", "Pt 0.89 -0.51 0.90", "S 1.98 -1.15 -1.12", "S 2.51 -1.45 2.19", "S 0.39 1.91 -1.74", "S -1.46 -1.29 -1.74", "Mo -1.19 2.92 -0.20", "Mo -3.12 -0.43 -0.20", "S 0.31 1.78 1.50", "S -1.38 -1.16 1.50", "S -2.76 1.59 -1.71", "S -2.67 1.54 1.23", "Mo 2.05 -2.99 0.34", "Mo 3.61 -0.28 0.34", "Mo -1.31 -3.01 0.01", "Mo 1.95 2.64 0.01", "S 0.27 -3.87 1.68", "S 3.49 1.70 1.68"], "next_states_found": [{"higher_by_eV": {"HSE06": 0.23}, "net_spin_μB": 1, "structure": "One Mo lies in the sheet's middle plane, in a hollow, with 6 S at 2.33 (×2), 2.50 (×2) and 2.53 (×2) Å, 1 Pt at 2.39 Å and 3 Mo at 2.39, 2.45 and 3.39 Å. One Pt lies 1.01 Å sideways from a site of Mo, with 4 S at 2.26 (×2) and 2.40 (×2) Å and 4 Mo at 2.39, 2.58, 2.67 and 3.18 Å. From it, that site's other neighbours are 2 S at 3.57 Å."}]}, {"charge": 0, "method": "HSE06", "net_spin_μB": 2, "structure": "One Mo lies 0.21 Å from the sheet's middle plane, in a hollow, with 6 S at 2.37 (×2), 2.47 (×2) and 2.55 (×2) Å, 1 Pt at 2.41 Å and 4 Mo at 2.43 (×2) and 3.58 (×2) Å. One Pt lies 0.78 Å along the normal and 0.68 Å sideways from a site of Mo, with 4 S at 2.28, 2.31 and 2.51 (×2) Å and 5 Mo at 2.41, 2.76 (×2) and 3.46 (×2) Å. From it, that site's other neighbours are 2 S at 3.57 Å. The sheet bends by 0.2 Å across the cell.", "largest_moments_μB": ["Mo 0.61", "Mo 0.61", "Pt 0.23", "S 0.10", "S 0.05", "Mo 0.05", "Mo 0.05"], "Bader_charges_e": ["Mo +1.27", "Pt -0.11"], "one_electron_levels_in_the_gap_eV": {"HSE06": ["0.77: up, filled, 58% on Mo, 33% on S, 9% on Pt", "1.04: up, filled, 54% on Mo, 36% on S, 10% on Pt", "1.94: up, empty, 71% on Mo, 27% on S", "2.10: up, empty, 70% on Mo, 27% on S", "1.83: down, empty, 62% on Mo, 33% on S, 5% on Pt", "2.05: down, empty, 48% on Mo, 36% on S, 16% on Pt", "2.08: down, empty, 74% on Mo, 24% on S", "2.22: down, empty, 65% on Mo, 29% on S, 6% on Pt"], "r²SCAN+rVV10 with spin–orbit coupling": ["0.82: filled", "1.07: filled", "1.34: empty", "1.47: empty", "1.53 (×2): empty", "1.58: empty", "1.64: empty"]}, "nearest_atoms": ["Mo -0.93 0.54 -0.25", "Pt 0.93 -0.54 0.86", "S 1.99 -1.15 -1.11", "S 2.52 -1.45 2.20", "S 0.36 1.90 -1.70", "S -1.46 -1.26 -1.70", "Mo -1.21 2.95 -0.17", "Mo -3.16 -0.43 -0.17", "S 0.26 1.80 1.51", "S -1.42 -1.12 1.51", "S -2.71 1.56 1.27", "S -2.77 1.60 -1.68", "Mo 2.06 -3.00 0.34", "Mo 3.63 -0.29 0.34", "Mo 1.93 2.66 0.03", "Mo -1.34 -3.01 0.03", "S 3.48 1.69 1.68", "S 0.27 -3.86 1.68"], "next_states_found": [{"higher_by_eV": {"HSE06": 0.19}, "net_spin_μB": 0, "structure": "One Mo lies in the sheet's middle plane, in a hollow, with 6 S at 2.33 (×2), 2.51 (×2) and 2.54 (×2) Å, 1 Pt at 2.37 Å and 3 Mo at 2.40, 2.46 and 3.42 Å. One Pt lies 1.08 Å sideways from a site of Mo, with 4 S at 2.26 (×2) and 2.39 (×2) Å and 4 Mo at 2.37, 2.56, 2.62 and 3.35 Å. From it, that site's other neighbours are 2 S at 3.59 Å."}, {"higher_by_eV": {"HSE06": 0.37}, "net_spin_μB": 2, "structure": "One Mo lies in the sheet's middle plane, in a hollow, with 6 S at 2.36 (×2), 2.47 (×2) and 2.51 (×2) Å, 1 Pt at 2.40 Å and 3 Mo at 2.40, 2.45 and 3.49 Å. One Pt lies 1.02 Å sideways from a site of Mo, with 4 S at 2.25 (×2) and 2.41 (×2) Å and 4 Mo at 2.40, 2.58, 2.66 and 3.26 Å. From it, that site's other neighbours are 2 S at 3.55 Å."}]}, {"charge": -1, "method": "HSE06", "net_spin_μB": 1, "structure": "One Mo lies in the sheet's middle plane, in a hollow, with 6 S at 2.34 (×2), 2.48 (×2) and 2.53 (×2) Å, 1 Pt at 2.38 Å and 3 Mo at 2.41, 2.46 and 3.51 Å. One Pt lies 1.08 Å sideways from a site of Mo, with 4 S at 2.26 (×2) and 2.39 (×2) Å and 4 Mo at 2.38, 2.57, 2.62 and 3.39 Å. From it, that site's other neighbours are 2 S at 3.58 Å.", "largest_moments_μB": ["Mo 0.42", "Mo 0.36", "Mo -0.30", "Mo 0.24", "Mo 0.06"], "Bader_charges_e": ["Mo +1.24", "Pt -0.01"], "one_electron_levels_in_the_gap_eV": {"HSE06": ["0.42: up, filled, 66% on Mo, 30% on S", "0.97: up, filled, 62% on Mo, 30% on S, 8% on Pt", "1.22: up, filled, 69% on Mo, 30% on S", "2.09: up, empty, 71% on Mo, 24% on S, 5% on Pt", "2.12: up, empty, 54% on Mo, 36% on S, 10% on Pt", "0.51: down, filled, 65% on Mo, 30% on S, 5% on Pt", "0.95: down, filled, 63% on Mo, 31% on S, 6% on Pt", "2.04: down, empty, 67% on Mo, 30% on S", "2.16: down, empty, 52% on Mo, 37% on S, 11% on Pt"], "r²SCAN+rVV10 with spin–orbit coupling": ["0.41: filled", "0.48: filled", "0.93 (×2): filled", "1.20: filled", "1.48: empty", "1.54 (×2): empty", "1.66: empty"]}, "charge_correction_eV": 0.71, "nearest_atoms": ["Mo -1.26 0.28 0.00", "Pt 1.11 0.09 0.00", "S 1.94 -1.36 1.52", "S 1.94 -1.36 -1.52", "S -1.74 -1.41 1.55", "S -1.74 -1.41 -1.55", "S 0.19 1.67 1.55", "S 0.19 1.67 -1.55", "Mo -3.47 -0.66 0.00", "Mo -1.42 2.74 0.00", "S -2.93 1.35 1.48", "S -2.93 1.35 -1.48", "Mo 3.62 -0.44 0.00", "Mo 1.83 2.61 0.00", "S 3.40 1.50 1.52", "S 3.40 1.50 -1.51", "Mo 1.81 -3.22 0.00", "Mo -1.57 -3.21 0.00"], "next_states_found": [{"higher_by_eV": {"HSE06": 0.36}, "net_spin_μB": 3, "structure": "One Mo lies in the sheet's middle plane, in a hollow, with 6 S at 2.37 (×2) and 2.45 (×4) Å, 3 Mo at 2.41, 2.44 and 3.53 Å and 1 Pt at 2.44 Å. One Pt lies 1.04 Å sideways from a site of Mo, with 4 S at 2.27 (×2) and 2.38 (×2) Å and 4 Mo at 2.44, 2.56, 2.66 and 3.21 Å. From it, that site's other neighbours are 2 S at 3.54 Å."}]}], "the_same_neutral_atoms_as_another_defect": {"lower_by_eV": {"HSE06": 4.56, "r²SCAN+rVV10": 4.25}, "method": "HSE06", "net_spin_μB": 0, "structure": "One Pt lies 1.23 Å beyond the sheet's outer plane of atoms, in line with a site of Mo along the normal, with 3 S at 2.29 Å and 1 Mo at 2.72 Å."}, "run_times": ["r²SCAN+rVV10 single point in our DFT code (48 atoms): 16 s on 4 vCPUs (AMD EPYC).", "r²SCAN+rVV10 rough relaxations of the search, up to eight in turn, in our DFT code, 22 runs (49 atoms): 48 to 1,558 s each on 4 vCPUs (AMD EPYC, Intel Xeon).", "relaxations with a learned potential, and not DFT (49 atoms): 14 s on one shared H100.", "relaxations with the learned potential PET-MAD, and not DFT (49 atoms): 161 s on 16 vCPUs (Intel Xeon).", "r²SCAN+rVV10 single point in our DFT code, 7 runs (108 to 109 atoms): 28 to 249 s each on 16 vCPUs (AMD EPYC, Intel Xeon).", "r²SCAN+rVV10 relaxation in our DFT code, 17 runs (109 atoms): 65 to 344 s each on 16 vCPUs (AMD EPYC, Intel Xeon).", "HSE06 single point in our DFT code (108 atoms): 13 s on one H200.", "HSE06 relaxation in our DFT code, 19 runs (109 atoms): 12 to 51 s each on one H100.", "r²SCAN+rVV10 search for a lower electronic state in our DFT code, 8 runs (109 atoms): 342 to 1,928 s each on 16 vCPUs (AMD EPYC, Intel Xeon).", "HSE06 search for a lower electronic state in our DFT code, 7 runs (109 atoms): 34 to 118 s each on one H100.", "screened hybrid single point in our DFT code (108 atoms): 24 s on one H200.", "screened hybrid single point with a search for a lower electronic state in our DFT code, 5 runs (109 atoms): 49 to 148 s each on one H100.", "rev-vdW-DF2 single point in our DFT code (108 atoms): 21 s on 16 vCPUs (AMD EPYC).", "rev-vdW-DF2 relaxation with a search for a lower electronic state in our DFT code, 5 runs (109 atoms): 62 to 1,405 s each on 16 vCPUs (AMD EPYC, Intel Xeon).", "r²SCAN+rVV10 spin–orbit single point in our DFT code (108 atoms): 11 s on one H200.", "r²SCAN+rVV10 spin–orbit single point with a search for a lower electronic state in our DFT code, 5 runs (109 atoms): 19 to 47 s each on one H100."]}